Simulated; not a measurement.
{"series": "GaN with 8 X on cation sites and 8 Ge on cation sites, in a cell of 48 formula units, stress-free", "what_changes": "the element X", "about": "These values are gathered from the members' own records, and the series may have further members that aren't given here. A pair of members is compared in the methods that have both. The methods disagree on it if two put it in opposite orders, each by more than any stated margin, and it's otherwise too close to tell if one is within that margin. Signs are counted likewise. A percentage is null where the mean size is within the margin. Agreement between methods doesn't show that they're right.", "quantities": [{"quantity": "the rock salt phase's energy over the wurtzite phase's, in meV per formula unit", "methods_and_checks": ["DFT, from structures that the learned potential PET-MAD proposed. Each semilocal functional has its own relaxations, and any other method is a single point on those of r²SCAN+rVV10. Rock salt's cations are always quasi-random. The nearest checks against measurements follow, for r²SCAN+rVV10. The dopant's share past which rock salt is lower than wurtzite, against where it first appears in films: 33% off on 4 values (mark 25%). This missed our marks. It's 49% against 35 to 40% in AlScN, 37% against 58% in ZnMgO, and 19% against 30% in AlCrN."], "members": [{"member": "Be", "note": "Its own record lists a doubt. In r²SCAN, the rock salt phase distorted past our own limit of 0.40 Å rms.", "r²SCAN+rVV10": 871.5, "PBEsol": 820.2, "LDA": 837.9, "HSE06": 913.6}, {"member": "Mg", "r²SCAN+rVV10": 656.7, "r²SCAN": 709.9, "PBEsol": 615.4, "LDA": 622.1, "HSE06": 719.6}, {"member": "Ca", "note": "No value, as the rock salt phase distorted past our own limit of 0.40 Å rms."}, {"member": "Sr", "note": "No value, as the rock salt phase distorted past our own limit of 0.40 Å rms."}, {"member": "Zn", "r²SCAN+rVV10": 803.3, "r²SCAN": 857.7, "PBEsol": 767.1, "LDA": 784.8, "HSE06": 865.6}], "agreement": {"margin": 2.0, "all methods": {"on_each_member's_sign": {"agree": 3, "disagree": 0}, "on_each_pair's_order": {"agree": 3, "disagree": 0}}, "PBEsol against r²SCAN+rVV10": {"on_each_member's_sign": {"agree": 3, "disagree": 0}, "on_each_pair's_order": {"agree": 3, "disagree": 0}, "mean_difference": -42.9, "mean_absolute_difference_as_percent_of_the_mean_size": 5.5, "mean_absolute_difference_in_changes_between_members_as_percent_of_their_mean_size": 7.0}, "LDA against r²SCAN+rVV10": {"on_each_member's_sign": {"agree": 3, "disagree": 0}, "on_each_pair's_order": {"agree": 3, "disagree": 0}, "mean_difference": -28.9, "mean_absolute_difference_as_percent_of_the_mean_size": 3.7, "mean_absolute_difference_in_changes_between_members_as_percent_of_their_mean_size": 7.5}, "HSE06 against r²SCAN+rVV10": {"on_each_member's_sign": {"agree": 3, "disagree": 0}, "on_each_pair's_order": {"agree": 3, "disagree": 0}, "mean_difference": 55.8, "mean_absolute_difference_as_percent_of_the_mean_size": 7.2, "mean_absolute_difference_in_changes_between_members_as_percent_of_their_mean_size": 9.7}, "r²SCAN against r²SCAN+rVV10": {"on_each_member's_sign": {"agree": 2, "disagree": 0}, "on_each_pair's_order": {"agree": 1, "disagree": 0}, "mean_difference": 53.8, "mean_absolute_difference_as_percent_of_the_mean_size": 7.4, "mean_absolute_difference_in_changes_between_members_as_percent_of_their_mean_size": 0.8}}}, {"quantity": "the wurtzite phase's gap, in eV", "methods_and_checks": ["DFT, from structures that the learned potential PET-MAD proposed. Each semilocal functional has its own relaxations, and any other method is a single point on those of r²SCAN+rVV10. The gap counts a defect's level. The nearest checks against measurements follow. The HSE06 gap, against AlScN, AlBN, AlYN and ZnMgO films: 12% off on 13 values (mark 10%); the changes are 39% off; 7 of 8 go the right way. This missed our marks."], "members": [{"member": "Be", "r²SCAN+rVV10": 2.15, "r²SCAN": 2.15, "PBEsol": 1.67, "LDA": 1.86, "HSE06": 3.04}, {"member": "Mg", "r²SCAN+rVV10": 1.63, "r²SCAN": 1.62, "PBEsol": 1.15, "LDA": 1.35, "HSE06": 2.52}, {"member": "Ca", "r²SCAN+rVV10": 1.3, "r²SCAN": 1.29, "PBEsol": 0.92, "LDA": 1.1, "HSE06": 2.16}, {"member": "Sr", "note": "The wurtzite phase isn't kept in r²SCAN.", "r²SCAN+rVV10": 0.98, "PBEsol": 0.63, "LDA": 0.79, "HSE06": 1.81}, {"member": "Zn", "r²SCAN+rVV10": 1.22, "r²SCAN": 1.22, "PBEsol": 0.8, "LDA": 0.99, "HSE06": 2.17}], "agreement": {"margin": 0.03, "all methods": {"on_each_member's_sign": {"agree": 5, "disagree": 0}, "on_each_pair's_order": {"agree": 9, "disagree": 0, "too_close_to_tell": 1}}, "PBEsol against r²SCAN+rVV10": {"on_each_member's_sign": {"agree": 5, "disagree": 0}, "on_each_pair's_order": {"agree": 10, "disagree": 0}, "mean_difference": -0.422, "mean_absolute_difference_as_percent_of_the_mean_size": 29.0, "mean_absolute_difference_in_changes_between_members_as_percent_of_their_mean_size": 13.1}, "LDA against r²SCAN+rVV10": {"on_each_member's_sign": {"agree": 5, "disagree": 0}, "on_each_pair's_order": {"agree": 10, "disagree": 0}, "mean_difference": -0.238, "mean_absolute_difference_as_percent_of_the_mean_size": 16.3, "mean_absolute_difference_in_changes_between_members_as_percent_of_their_mean_size": 10.2}, "HSE06 against r²SCAN+rVV10": {"on_each_member's_sign": {"agree": 5, "disagree": 0}, "on_each_pair's_order": {"agree": 9, "disagree": 0, "too_close_to_tell": 1}, "mean_difference": 0.884, "mean_absolute_difference_as_percent_of_the_mean_size": 60.7, "mean_absolute_difference_in_changes_between_members_as_percent_of_their_mean_size": 9.8}, "r²SCAN against r²SCAN+rVV10": {"on_each_member's_sign": {"agree": 4, "disagree": 0}, "on_each_pair's_order": {"agree": 6, "disagree": 0}, "mean_difference": -0.005, "mean_absolute_difference_as_percent_of_the_mean_size": 0.3, "mean_absolute_difference_in_changes_between_members_as_percent_of_their_mean_size": 1.3}}}, {"quantity": "the barrier to uniform reversal by the layered hexagonal structure, in meV per formula unit", "methods_and_checks": ["DFT, from structures that the learned potential PET-MAD proposed. Each semilocal functional has its own relaxations, and any other method is a single point on those of r²SCAN+rVV10. A barrier is its top over the starting state, so it leaves out the larger climb from any lower structure on the way. Barriers have no measured values. The nearest checks against measurements follow, for r²SCAN+rVV10. The steepest slope of a uniform reversal's energy against its polarisation, in stress-free cells, against alloy films' coercive fields: 4.0 times as large on 9 values (mark 50%). This missed our marks. In clamped AlScN it's 6 times. Films switch by nuclei and moving walls. That slope's relative changes, against those of coercive fields: the changes are 39% off; 12 of 14 go the right way. This met our marks."], "members": [{"member": "Be", "r²SCAN+rVV10": 469.7, "r²SCAN": 470.3, "PBEsol": 444.9, "LDA": 462.0, "HSE06": 466.8}, {"member": "Mg", "r²SCAN+rVV10": 407.6, "r²SCAN": 416.6, "PBEsol": 383.3, "LDA": 394.5, "HSE06": 414.5}, {"member": "Ca", "r²SCAN+rVV10": 392.3, "r²SCAN": 402.3, "PBEsol": 359.4, "LDA": 366.5, "HSE06": 405.6}, {"member": "Sr", "note": "The wurtzite phase isn't kept in r²SCAN.", "r²SCAN+rVV10": 443.4, "PBEsol": 406.1, "LDA": 421.0, "HSE06": 448.4}, {"member": "Zn", "r²SCAN+rVV10": 460.3, "r²SCAN": 466.4, "PBEsol": 433.5, "LDA": 450.3, "HSE06": 463.3}], "agreement": {"margin": 2.0, "all methods": {"on_each_member's_sign": {"agree": 5, "disagree": 0}, "on_each_pair's_order": {"agree": 10, "disagree": 0}}, "PBEsol against r²SCAN+rVV10": {"on_each_member's_sign": {"agree": 5, "disagree": 0}, "on_each_pair's_order": {"agree": 10, "disagree": 0}, "mean_difference": -29.2, "mean_absolute_difference_as_percent_of_the_mean_size": 6.7, "mean_absolute_difference_in_changes_between_members_as_percent_of_their_mean_size": 16.4}, "LDA against r²SCAN+rVV10": {"on_each_member's_sign": {"agree": 5, "disagree": 0}, "on_each_pair's_order": {"agree": 10, "disagree": 0}, "mean_difference": -15.8, "mean_absolute_difference_as_percent_of_the_mean_size": 3.6, "mean_absolute_difference_in_changes_between_members_as_percent_of_their_mean_size": 23.4}, "HSE06 against r²SCAN+rVV10": {"on_each_member's_sign": {"agree": 5, "disagree": 0}, "on_each_pair's_order": {"agree": 10, "disagree": 0}, "mean_difference": 5.06, "mean_absolute_difference_as_percent_of_the_mean_size": 1.4, "mean_absolute_difference_in_changes_between_members_as_percent_of_their_mean_size": 17.5}, "r²SCAN against r²SCAN+rVV10": {"on_each_member's_sign": {"agree": 4, "disagree": 0}, "on_each_pair's_order": {"agree": 6, "disagree": 0}, "mean_difference": 6.42, "mean_absolute_difference_as_percent_of_the_mean_size": 1.5, "mean_absolute_difference_in_changes_between_members_as_percent_of_their_mean_size": 10.9}}}, {"quantity": "the barrier on the lowest free path found, in meV per formula unit", "methods_and_checks": ["DFT, from structures that the learned potential PET-MAD proposed. Each semilocal functional has its own relaxations, and any other method is a single point on those of r²SCAN+rVV10. A barrier is its top over the starting state, so it leaves out the larger climb from any lower structure on the way. On a free path the rows of atoms needn't reverse in step, so its barrier depends on the cell's size. The main method is r²SCAN+rVV10. The other methods have only the saddle that is highest in the main one. Barriers have no measured values. The nearest checks against measurements follow, for r²SCAN+rVV10. The steepest slope of a uniform reversal's energy against its polarisation, in stress-free cells, against alloy films' coercive fields: 4.0 times as large on 9 values (mark 50%). This missed our marks. In clamped AlScN it's 6 times. Films switch by nuclei and moving walls. That slope's relative changes, against those of coercive fields: the changes are 39% off; 12 of 14 go the right way. This met our marks."], "members": [{"member": "Be", "r²SCAN+rVV10": 103.7, "r²SCAN": 97.5, "PBEsol": 97.8, "LDA": 104.8, "HSE06": 94.4}, {"member": "Mg", "r²SCAN+rVV10": 106.4, "r²SCAN": 101.3, "PBEsol": 98.7, "LDA": 104.8, "HSE06": 98.9}, {"member": "Ca", "r²SCAN+rVV10": 80.6, "r²SCAN": 77.0, "PBEsol": 75.0, "LDA": 79.5, "HSE06": 75.9}, {"member": "Sr", "note": "The wurtzite phase isn't kept in r²SCAN.", "r²SCAN+rVV10": 73.8, "PBEsol": 68.8, "LDA": 73.3, "HSE06": 67.6}, {"member": "Zn", "r²SCAN+rVV10": 108.2, "r²SCAN": 103.0, "PBEsol": 101.3, "LDA": 107.8, "HSE06": 100.7}], "agreement": {"margin": 2.0, "all methods": {"on_each_member's_sign": {"agree": 5, "disagree": 0}, "on_each_pair's_order": {"agree": 8, "disagree": 0, "too_close_to_tell": 2}}, "PBEsol against r²SCAN+rVV10": {"on_each_member's_sign": {"agree": 5, "disagree": 0}, "on_each_pair's_order": {"agree": 8, "disagree": 0, "too_close_to_tell": 2}, "mean_difference": -6.22, "mean_absolute_difference_as_percent_of_the_mean_size": 6.6, "mean_absolute_difference_in_changes_between_members_as_percent_of_their_mean_size": 7.1}, "LDA against r²SCAN+rVV10": {"on_each_member's_sign": {"agree": 5, "disagree": 0}, "on_each_pair's_order": {"agree": 8, "disagree": 0, "too_close_to_tell": 2}, "mean_difference": -0.5, "mean_absolute_difference_as_percent_of_the_mean_size": 1.0, "mean_absolute_difference_in_changes_between_members_as_percent_of_their_mean_size": 6.4}, "HSE06 against r²SCAN+rVV10": {"on_each_member's_sign": {"agree": 5, "disagree": 0}, "on_each_pair's_order": {"agree": 9, "disagree": 0, "too_close_to_tell": 1}, "mean_difference": -7.04, "mean_absolute_difference_as_percent_of_the_mean_size": 7.4, "mean_absolute_difference_in_changes_between_members_as_percent_of_their_mean_size": 11.1}, "r²SCAN against r²SCAN+rVV10": {"on_each_member's_sign": {"agree": 4, "disagree": 0}, "on_each_pair's_order": {"agree": 5, "disagree": 0, "too_close_to_tell": 1}, "mean_difference": -5.03, "mean_absolute_difference_as_percent_of_the_mean_size": 5.0, "mean_absolute_difference_in_changes_between_members_as_percent_of_their_mean_size": 9.2}}}, {"quantity": "the polarisation that reverses by the layered hexagonal structure, in μC/cm²", "methods_and_checks": ["DFT, from structures that the learned potential PET-MAD proposed. Each semilocal functional has its own relaxations, and any other method is a single point on those of r²SCAN+rVV10. The nearest checks against measurements follow, for r²SCAN+rVV10. The polarisation, against the remanent one of AlScN, AlBN, AlYN, AlGdN, GaScN and ZnMgO films: 7% off on 15 values (mark 10%); the changes are 37% off; 6 of 6 go the right way. This met our marks."], "members": [{"member": "Be", "r²SCAN+rVV10": 140.0, "r²SCAN": 139.3, "PBEsol": 139.7, "LDA": 142.5}, {"member": "Mg", "r²SCAN+rVV10": 132.1, "r²SCAN": 131.5, "PBEsol": 131.5, "LDA": 134.2}, {"member": "Ca", "r²SCAN+rVV10": 125.4, "r²SCAN": 124.7, "PBEsol": 125.1, "LDA": 127.6}, {"member": "Sr", "note": "The wurtzite phase isn't kept in r²SCAN.", "r²SCAN+rVV10": 122.9, "PBEsol": 122.4, "LDA": 125.1}, {"member": "Zn", "r²SCAN+rVV10": 134.5, "r²SCAN": 133.8, "PBEsol": 134.1, "LDA": 137.0}], "agreement": {"margin": 0.3, "all methods": {"on_each_member's_sign": {"agree": 5, "disagree": 0}, "on_each_pair's_order": {"agree": 10, "disagree": 0}}, "PBEsol against r²SCAN+rVV10": {"on_each_member's_sign": {"agree": 5, "disagree": 0}, "on_each_pair's_order": {"agree": 10, "disagree": 0}, "mean_difference": -0.42, "mean_absolute_difference_as_percent_of_the_mean_size": 0.3, "mean_absolute_difference_in_changes_between_members_as_percent_of_their_mean_size": 1.8}, "LDA against r²SCAN+rVV10": {"on_each_member's_sign": {"agree": 5, "disagree": 0}, "on_each_pair's_order": {"agree": 10, "disagree": 0}, "mean_difference": 2.3, "mean_absolute_difference_as_percent_of_the_mean_size": 1.8, "mean_absolute_difference_in_changes_between_members_as_percent_of_their_mean_size": 2.5}, "r²SCAN against r²SCAN+rVV10": {"on_each_member's_sign": {"agree": 4, "disagree": 0}, "on_each_pair's_order": {"agree": 6, "disagree": 0}, "mean_difference": -0.675, "mean_absolute_difference_as_percent_of_the_mean_size": 0.5, "mean_absolute_difference_in_changes_between_members_as_percent_of_their_mean_size": 0.6}}}]}